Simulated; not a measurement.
{"formula": "CaMgPt2", "space_group": "Pmmm", "property": "orbital make-up of the electronic states", "method": {"name": "r²SCAN, with Löwdin's projections of the states", "program": "our DFT code", "known_error": "In our tests on 61 crystals, our DFT code and VASP agreed within 0.05 eV on a centre and 1 point on a share nine times in ten, but another choice of orbitals often changes a share by 10 to 60% of itself, and typically moves a centre by 0.1 eV, or by 0.3 for an early metal's d and 0.7 for a metal's p."}, "notes": ["Our DFT code projects the states on free atoms' orbitals, made orthogonal by Löwdin's method, and our own script averages over energy, so counts and shares are approximate.", "A shell's centre is the mean energy of the middle 80% of its filled states, over all its element's atoms, and its marks are the means around their 10% and 90% points. Its count includes its share of the bonds, so a formally empty shell has one too.", "Energies are from the Fermi level, and states are counted down to −12 eV. A shell may have gaps between its marks, so its centre is a mean and needn't be a level. Weight in a distant band can pull a mark far out, and the centre too.", "Densities of states are of both spins, and are converged to about 5%, except beside narrow peaks and in dips. Those at the Fermi level are averaged over about 0.1 eV, so beside a steep edge they take in its tail.", "The empty d shell of Ca is projected on for the shares, and not for the counts.", "The d shell of Ca is wide enough to take in part of the neighbours' states, so its weight at the Fermi level can be too high.", "These states are calculated without spin–orbit coupling, which would split Pt 5d."], "caution": "Some of these results are doubtful; see the notes after them.", "values": {"filled_shells": {"Pt 5d": {"electrons_per_atom": 9.4, "centre_eV": -2.9, "lower_mark_eV": -4.3, "upper_mark_eV": -1.6}}, "states_at_the_fermi_level_per_eV_per_atom": 0.24, "mean_states_per_eV_per_atom_in_ranges_from_the_fermi_level": {"−1.5 to 0 eV": 0.38, "−0.3 to 0 eV": 0.24, "0 to 0.3 eV": 0.25, "0 to 1.5 eV": 0.34}, "shares_at_the_fermi_level_percent": {"Pt 5d": 26, "Ca 3d": 20, "the rest": 54}, "states_at_the_fermi_level_per_eV_per_atom_of_its_element": {"Ca 3d": 0.19, "Pt 5d": 0.13}}, "structure": {"cell": {"a": 3.05, "b": 3.447, "c": 6.859}, "sites": [["Ca", "1a", 0, 0, 0], ["Mg", "1c", 0, 0, 0.5], ["Pt", "2t", 0.5, 0.5, 0.2831]], "relaxed_in": "r²SCAN", "starting_structure": "a calculated one from the Alexandria database"}, "ground_state": {"method": "r²SCAN", "program": "our DFT code", "energy_above_hull_meV_per_atom": 93, "magnetic_order": "none"}, "notes_on_the_results": {"notes": ["Within 1.5 eV of the Fermi level the density of states, per eV and atom and averaged over about 0.1 eV, is highest (0.86) at the lower end of that range. Within 1.5 eV of the Fermi level it is lowest (0.24) at the Fermi level.", "The rest of the states lies in shells that aren't named, such as most elements' outer s, or in no orbital, as between the atoms. At the Fermi level it is so large that the named shells are a poor description. Most metals' empty p shells aren't projected on, so their neighbours' counts and shares take in part of that weight."]}, "run_times": {"this_property": ["Our DFT code, r²SCAN single point with density of states, 2 runs (4 atoms, 600 k-points, 3,990-point k-mesh for the density of states): 23 s each on 4 vCPUs (AMD EPYC).", "Of these, the runs added for the analysis of the shells (methods run: r²SCAN) used 92 vCPU-seconds.", "Of these, the runs added for the analysis of the Fermi level (methods run: r²SCAN) used 92 vCPU-seconds.", "A calculation may also rest on runs that weren't added for it."]}}